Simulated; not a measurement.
{"formula": "MgPuN2", "space_group": "C2/m", "property": "magnetic ordering temperature, exchange couplings and magnons", "method": {"name": "r²SCAN fit to collinear orders' energies, with a classical Monte Carlo", "program": "The DFT code and UppASD 6.0.2", "known_error": "Our tests had too few crystals with such spins to give its error."}, "notes": ["These values belong to the calculated collinear order, which may well not be the real one, and another order would have others.", "The couplings are from the energies of collinear orders, with the relaxed crystal held. 22 runs were made, in cells of up to 32 atoms. The k-meshes have 48 to 100 points.", "The Curie–Weiss temperature is much rougher than an ordering temperature, and can have the wrong sign where couplings compete.", "With the same couplings, quantum spins S would have mean-field and Curie–Weiss temperatures (S + 1)/S times as large as these classical ones.", "The remaining notes are on the crystal's structure and ground state.", "A partly filled 5f shell has several states in r²SCAN, and a calculation can end in one that is up to 0.1 eV per atom above the lowest, with another gap and another ranking of the magnetic orders. An order of the 5f electrons can distort a crystal far more here than it really does: in our tests it strained a cubic one by 3.5%.", "r²SCAN puts the filled 5f levels of plutonium too high and the empty ones too low, so the real gap may be much wider than r²SCAN's.", "r²SCAN can choose the wrong magnetic order, or give one to a crystal that really has none."], "caution": "Some of these results are doubtful; see the notes after them.", "structure": {"cell": {"a": 11.429, "b": 4.422, "c": 4.694, "beta": 113.75}, "sites": [["Mg", "4i", 0.1577, 0, 0.4088], ["Pu", "4i", 0.3804, 0, 0.129], ["N", "4i", 0.1575, 0, 0.9115], ["N", "4i", 0.375, 0, 0.6258]], "relaxed_in": "r²SCAN", "starting_structure": "a calculated one from the Alexandria database"}, "values": {"neel_temperature_K": null}, "ground_state": {"method": "r²SCAN", "program": "dft", "energy_above_hull_meV_per_atom": 0, "magnetic_order": "antiferromagnetic"}, "notes_on_the_results": {"notes": ["The fit is too poor for any of the figures below to be given as a value. Such a misfit comes from couplings of more than two spins, from orbitals that are filled differently in different orders, or from longer couplings than could be fitted.", "They are fitted to E = −Σ J e·e over pairs of unit vectors, so a positive J favours parallel spins. There are 7 couplings, out to 5.6 Å, which take in those of longer bonds. Of the couplings, 6 are too small to tell from none, and taken as none. The fit misses the energies by 27 meV per spin, where those energies span 110 meV per spin. The spins are Pu 4.0 μB, by the orders' net moments. Spin–orbit coupling is left out, and the functional describes the f moments of Pu badly, so what follows may be far from the truth.", "The chief couplings in meV, each with the first atom's number of such neighbours: Pu–Pu +23.7 (2 at 3.51 Å).", "All of one atom's couplings add up to: Pu +47.4 meV.", "In the model this order is stable against every small turn, so no spiral, canting or other order lies lower.", "In a classical Monte Carlo (UppASD) it orders at 4.8 K, against 183 K in mean field. Its couplings of over a twentieth of the strongest join the spins only into chains. The Monte Carlo's figure then rests on what little holds the order together, and on the shape of the sample that was simulated, so it isn't given as a value. Whether and where the real crystal orders would also depend on quantum fluctuations and on the anisotropy, which is left out. The Curie–Weiss temperature is +183 K for these classical spins.", "Magnons, by UppASD's linear spin-wave theory without anisotropy: their band is 47 meV wide, and a softer mode lies below the long waves, so no speed is given for them.", "The remaining notes are on the crystal's structure and ground state.", "The crystal's structure is within 0.1 Å of space group Imma.", "The crystal's relaxation began in space group I4_1/amd with 8 atoms in the primitive cell, and didn't keep that symmetry.", "The ground state's moments on plutonium are the spins alone, without the orbital moments that spin–orbit coupling brings. The real moments on plutonium, and their order, may be quite different, or they may vanish.", "The pattern of the opposed spins is in doubt, since the order that was lowest in rougher runs seems to lack a change of structure by which the ground state gained.", "Against the structure on which the magnetic orders were first compared, the lowest one's relaxation strains the crystal by up to 3.1% and shifts atoms by up to 0.34 Å."]}, "run_times": {"this_property": ["r²SCAN single point, 22 runs (spin-polarised): from 23 s (16 atoms, 100 k-points) to 11 min (32 atoms, 48 k-points) on 16 vCPUs, summing to 54 min.", "UppASD, classical Heisenberg Monte Carlo temperature scan with the model's ground state and spin waves (4 spins and 4 couplings per cell, supercells of some thousands of spins): 21 s on 16 vCPUs (AMD EPYC).", "Together these used 15 vCPU-hours."]}}